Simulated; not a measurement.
{"formula": "Zr5BiP2", "space_group": "I4/mcm", "property": "optical response and colour of a metal", "method": {"name": "r²SCAN", "program": "dft", "known_error": "In our tests on 21 metals, its reflectance near 633 nm missed the measured one by 4 percentage points in the median, but by 19 to 28 in copper, TiN and AuAl₂, and in an earlier test by 38 in VN."}, "notes": ["The spectrum is that of independent particles, without local fields or spin–orbit coupling. The free electrons' damping isn't calculated, but taken as 0.1 eV. The transitions between bands are smeared by 0.1 eV, and their lifetimes, which would smooth peaks and dips, are left out.", "A reflectance is a flat surface's at normal incidence, and the colour is that of its mirror reflection in daylight. They and ε are means over polarisations. The film is free-standing and has that mean ε, and the sunlight is AM1.5G. The sphere is far smaller than the wavelength, and a value for a range is a mean over photon energy.", "The lowest plasmon is taken as the first energy at which ε₁ rises through zero with an ε₂ under 2, or under 5 if that zero is sharp. The strongest peak of energy loss can lie far higher. Over 8 eV ε₁ often grazes zero, so the plasmon can be many eV wide, and another zero could have counted. Its energy hasn't been tested against measurement."], "structure": {"cell": {"a": 7.083, "c": 12.721}, "sites": [["Zr", "4c", 0, 0, 0], ["Zr", "16l", 0.156, 0.656, 0.1366], ["Bi", "4a", 0, 0, 0.25], ["P", "8h", 0.3565, 0.8565, 0]], "relaxed_in": "r²SCAN", "starting_structure": "a guess, made by putting other elements into another crystal's structure, and relaxing or resizing it with learned potentials"}, "values": {"unscreened_plasma_energy_of_free_electrons_eV": 2.4, "least_unscreened_plasma_energy_over_polarisations_eV": 2.16, "polarisation_of_plasmon_and_onset": "along c", "lowest_plasmon_eV": 18.0, "interband_onset_eV": null, "reflectance_percent": {"450 nm": 42, "550 nm": 48, "633 nm": 52, "650 nm": 53}, "permittivity_at_633_nm": {"ε1": -0.98, "ε2": 17}, "interband_ε2": {"0.5 eV": 52, "0.75 eV": 47, "1 eV": 45, "1.25 eV": 33, "1.5 eV": 25, "2 eV": 16, "3 eV": 11, "5 eV": 11}, "plasmonic_quality_−ε1/ε2_at_633_nm": 0.06, "colour_CIELAB": {"L*": 75, "a*": 2, "b*": 7, "C*": 7}, "sunlight_absorbed_by_an_opaque_piece_percent": 45, "daylight_through_a_10_nm_film_percent": 30, "width_of_hyperbolic_range_eV": 0.0, "absorption_of_a_small_sphere_in_water_um2_per_um3": {"400 to 700 nm": 17, "700 to 1350 nm": 5.0}, "mean_interband_ε2_from_800_to_2500_nm": 40}, "ground_state": {"method": "r²SCAN", "program": "dft", "energy_above_hull_meV_per_atom": 0, "magnetic_order": "none"}, "notes_on_the_results": {"notes": ["The free electrons' plasma energy is 2.40 eV (2.2 across c and 2.8 along c). The plasmon is given for light polarised along c, where the crystal conducts best. That polarisation's ε₁ first rises through zero at 0.57 eV, but with an ε₂ of 37 that is too damped to count as a plasmon. The lowest zero that is sharp, or has little loss, is the plasmon at 18.00 eV.", "For light polarised along c, the ε₂ of the transitions between bands is already over 1 at 0.3 eV, the lowest energy that is looked at, so no onset is given. A clear window, in which it stays under 1 just above the plasmon, is looked for only where the plasmon lies under 5 eV.", "At 633 nm, by axis, ε is −2.4 + 18i across c and 2.0 + 16i along c. Depending on the polarisation, it reflects 54% across c and 48% along c, a contrast of 6 points.", "The absorption of a small sphere of it in water has no strong, clear peak between 0.5 and 5 eV, but rises to 38 μm² per μm³ by 5 eV. The sphere's plasmon needs ε₁ near −3.5 and a small ε₂.", "From 1.10 eV to 2.40 eV, ε₁ is negative for one polarisation and positive for another, and that is the widest of several such stretches. But to count as hyperbolic it has to be larger in size than ε₂ in both, and no such range is 0.05 eV wide. Within that stretch it comes nearest at 1.63 eV, where ε is −4.2 + 24i across c and 3.9 + 22i along c."]}, "run_times": {"this_property": ["r²SCAN single point with independent-particle optics (16 atoms, 200 k-points, 100-point k-mesh for the optics, 228 bands, k·p interpolation between the k-points): 4.1 min on 4 vCPUs (AMD EPYC)."]}}